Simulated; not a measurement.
{"formula": "CuInGeS4", "space_group": "I-4", "property": "second-order optical susceptibility", "method": {"name": "r²SCAN perturbation theory to third order, for the electrons at low frequency with the ions held", "program": "The DFT code, with our own scripts for the figures over directions", "known_error": "In our tests on 17 crystals with gaps over 1.5 eV in r²SCAN, a main entry was typically 15% from the one measured with infrared light and at worst 3 times it, in NaNO₂, and small entries were far rougher."}, "notes": ["The response has local fields but no excitons, and keeps r²SCAN's own gap, which is about 1.6 eV on its k-mesh, though a mesh can miss the band edges.", "d is half of χ⁽²⁾, in Voigt's notation with x, y and z along a, b and c. Symmetry, and Kleinman's at low frequency, gives the entries that aren't listed, and all change sign in the inverted crystal.", "A powder's d is Kurtz and Perry's root mean square over orientations, which ignores phase matching. The largest d is a size, without its sign.", "Miller's ratio is the powder's d over the cube of the mean linear susceptibility.", "Copper's filled 3d levels lie too high in r²SCAN, which often makes the gap far too narrow, so the electrons' response may be several times too large.", "The remaining notes are on the crystal's structure and ground state.", "r²SCAN puts Cu's and Ag's filled d levels too high, so such a compound's gap is typically 0.6 to 1.1 eV too narrow, and can close."], "values": {"powder_d_pm_per_V": 38.7, "largest_d_with_pump_and_harmonic_polarised_alike_pm_per_V": 52.9, "light_polarised_for_that_d": "at θ = 55° from z and φ = 13° from x", "d_pm_per_V": {"d31": 41.0, "d14": 20.5}, "refractive_indices_for_light_polarised": {"across c": 2.575, "along c": 2.594}, "miller_ratio_pm_per_V": 0.213}, "structure": {"cell": {"a": 5.573, "c": 10.092}, "sites": [["Cu", "2a", 0, 0, 0], ["In", "2b", 0, 0, 0.5], ["Ge", "2c", 0, 0.5, 0.25], ["S", "8g", 0.2264, 0.2444, 0.1342]], "relaxed_in": "r²SCAN", "starting_structure": "a calculated one from the Materials Project"}, "ground_state": {"method": "r²SCAN", "program": "dft", "energy_above_hull_meV_per_atom": 0, "magnetic_order": "none"}, "run_times": {"this_property": ["r²SCAN DFPT Raman tensors and χ⁽²⁾ with their ground state (7 atoms, 4×4×4 k-mesh, 7×7×7 k-mesh for the density and further k-points of its own for the field's response): 1.8 min on 16 vCPUs (AMD EPYC)."]}}